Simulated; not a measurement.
{"subject": "Segregation of Si in place of Mo to the coincidence interface of tetragonal MoSi2(110) with β-Si3N4(0001)", "series": ["Guests in place of Mo at the coincidence interface of tetragonal MoSi2(110) with β-Si3N4(0001), in which the guest changes", "Si in place of Mo at the interfaces of MoSi2 (C11b), in which the other material or the faces that meet changes"], "method": "Plane-wave PAW r²SCAN, at a cutoff of 510 eV, with no spin–orbit coupling, zero-point energy or entropy. The periodic cell has 110 sites and one guest for every 0.53 nm² of the interface, 7.8 Å from its images. Its size is fixed, and its second interface, whose atoms are held, is 13.6 Å away across the MoSi2. The learned potential PET-MAD proposed forms at the interface from 36 starts. r²SCAN relaxed 7 of those forms, mostly the likeliest to be lowest. The perfect crystal, in a cell of 81 sites, was searched likewise. A guest beside a vacancy wasn't tried, and a large one may lie lower there. Nor was it tried on the sites of the Si3N4 or inside that, where it may lie lower. Relaxations ran to 0.015 eV/Å, looser than the program's default, on 6 k-points with a Gaussian smearing of 0.25 eV. Each energy is a single point on 42 k-points, at a smearing of 0.15 eV, with a search for lower electronic states, extrapolated to no smearing. In those the program solves a few k-points and interpolates to the rest, which isn't its default, and the search's trials take a coarser mesh. The other cells' meshes are about as dense. The other methods are such single points on r²SCAN's lowest structures, scaled to their own volume of MoSi2: PBEsol (480 eV, lengths × 0.9978) and RPBE (480 eV, lengths × 1.0101). Neighbours are an element's atoms up to 1.25 times as far as its nearest. A segregation energy is a form's energy less that of the guest's lowest form in the perfect crystal, so a negative one means that the interface binds it. The perfect crystal's lowest form was also relaxed in r²SCAN in a cell of 432 sites. That changes its lowest energy by -0.42 eV in r²SCAN, -0.34 eV in PBEsol and -0.31 eV in RPBE, and the segregation energies count from there. Whether the guest would dissolve or precipitate isn't tested.", "known_errors": "In our tests on 6 cases at interfaces, twice the area moved the lowest segregation energy by 0.04 eV on average (8% of the mean size, and at most 0.11 eV), and the change in the work of separation by 0.07 eV on average (8% of the mean size, and at most 0.18 eV). Harder searches on other potentials found a form over 0.05 eV lower, in the bulk or at the interface, in none of 20 random cases, and on the faces in 4 of 20. None of those tests had a compound wire or SiO2. In MoSi2 and WSi2 a defect's energy can converge slowly with the cell's size. So a weak binding's sign may differ at a lower coverage. ", "lab_check": "Too few measurements could be compared to pass or fail our segregation energies at interfaces. Against the only one, a loosely measured enthalpy at Al's interface with Al₂O₃, r²SCAN bound the guest too weakly, by 57% of the measured size.", "clean_interface": {"method": "r²SCAN", "surface_cells_of_wire_and_partner": [3, 1], "angle_between_their_shortest_lattice_vectors_deg": 29.9, "wire_strain_percent": 0, "partner_principal_strains_percent": [3.1, 2.8], "wire_thickness_A": 13.6, "partner_thickness_A": 12.1, "wire_atoms_in_a_full_layer": 9, "wire_atoms_added_at_the_interface": 0, "wires_outer_layers": [{"atoms": 9, "spacing_from_the_partners_first_layer_A": 2.05}], "pairs_across_the_interface": {"Mo-N": {"shortest_A": 2.8}, "Mo-Si": {"shortest_A": 2.46, "within_3.18_A": {"pairs_per_nm2": 5.6, "mean_A": 2.51}}, "Si-N": {"shortest_A": 1.77, "within_2.18_A": {"pairs_per_nm2": 7.5, "mean_A": 1.89}}, "Si-Si": {"shortest_A": 2.51, "within_2.66_A": {"pairs_per_nm2": 7.5, "mean_A": 2.57}}}, "work_of_separation_J_m2": 2.25, "work_of_adhesion_against_a_perfect_face_J_m2": 2.25, "work_of_parting_one_layer_within_the_wire_J_m2": 3.57, "found_by": "learned potentials' searches over translations and the number of the wire's formula units, with the lowest forms relaxed in r²SCAN. The orientation and termination were chosen, and the interface was kept sharp."}, "doubts": ["Some of these results are doubtful; see the notes after them."], "in_the_perfect_crystal": [{"form": "in place of Mo", "r²SCAN": {"site_without_the_guest": {"neighbours": "10 Si at a mean 2.60 Å and 4 Mo at a mean 3.20 Å", "Voronoi_volume_A3": 13.3}, "guest_off_that_site_A": 0.4, "guest_to_neighbours_A": {"Si": [2.43, 2.43, 2.63, 2.64, 2.68, 2.68, 2.68, 2.69, 2.97, 2.97], "Mo": [2.92, 2.92, 3.54, 3.54]}, "guest_Voronoi_volume_A3": 13.9, "largest_move_of_the_host_A": 0.17, "guest_Bader_charge_e": 0.02}}], "at_the_interface": [{"form": "in place of Mo, 1.3 Å from the plane (the tightest site)", "such_places_per_nm2": 1.88, "r²SCAN": {"site_without_the_guest": {"neighbours": "9 Si at a mean 2.54 Å and 2 Mo at a mean 3.09 Å", "Voronoi_volume_A3": 13.1}, "guest_to_neighbours_A": {"Si": [2.42, 2.48, 2.53, 2.64, 2.7, 2.74, 2.83], "Mo": [2.93, 3.5], "N": [3.23, 3.34, 3.38, 3.61, 3.62]}, "guest_Voronoi_volume_A3": 15.8, "largest_move_of_the_host_A": 0.76, "guest_Bader_charge_e": -0.14, "segregation_energy_eV": -4.42}}, {"form": "in place of Mo, 1.1 Å from the plane", "such_places_per_nm2": 1.88, "r²SCAN": {"site_without_the_guest": {"neighbours": "9 Si at a mean 2.63 Å, 2 N at a mean 3.14 Å and 2 Mo at a mean 3.23 Å", "Voronoi_volume_A3": 14.4}, "guest_off_that_site_A": 0.46, "guest_to_neighbours_A": {"Si": [2.45, 2.49, 2.62, 2.64, 2.75, 2.76, 2.78], "Mo": [2.86], "N": [3.26, 3.33, 3.37, 3.48, 3.65]}, "guest_Voronoi_volume_A3": 16.0, "largest_move_of_the_host_A": 0.8, "guest_Bader_charge_e": -0.17, "segregation_energy_eV": -4.35}}, {"form": "in place of Mo, 1.2 Å from the plane (the roomiest site)", "such_places_per_nm2": 1.88, "r²SCAN": {"site_without_the_guest": {"neighbours": "9 Si at a mean 2.63 Å, 5 N at a mean 3.45 Å and 2 Mo at a mean 3.18 Å", "Voronoi_volume_A3": 14.4}, "guest_off_that_site_A": 0.43, "guest_to_neighbours_A": {"Si": [2.47, 2.49, 2.6, 2.61, 2.66, 2.77, 2.85, 3.08], "Mo": [2.95, 3.58], "N": [3.24, 3.41, 3.42, 3.59, 3.68]}, "guest_Voronoi_volume_A3": 16.0, "largest_move_of_the_host_A": 0.78, "guest_Bader_charge_e": -0.19, "segregation_energy_eV": -4.25}}, {"form": "in place of Mo, 2.2 Å from the plane", "such_places_per_nm2": 1.88, "r²SCAN": {"site_without_the_guest": {"neighbours": "10 Si at a mean 2.66 Å and 4 Mo at a mean 3.18 Å", "Voronoi_volume_A3": 13.9}, "guest_off_that_site_A": 1.37, "guest_to_neighbours_A": {"Si": [2.35, 2.39, 2.49, 2.73, 2.76], "Mo": [2.46, 2.51]}, "guest_Voronoi_volume_A3": 15.0, "largest_move_of_the_host_A": 0.64, "guest_Bader_charge_e": 0.06, "segregation_energy_eV": -2.91}}, {"form": "off its site, 2.0 Å from the plane, with one Mo site left empty 1.7 Å away", "such_places_per_nm2": 1.88, "r²SCAN": {"site_without_the_guest": {"neighbours": "10 Si at a mean 2.62 Å and 4 Mo at a mean 3.20 Å", "Voronoi_volume_A3": 13.5}, "guest_off_that_site_A": 1.67, "guest_to_neighbours_A": {"Si": [2.3, 2.32, 2.48, 2.75, 2.76], "Mo": [2.45, 2.59, 2.95]}, "guest_Voronoi_volume_A3": 14.9, "largest_move_of_the_host_A": 1.27, "guest_Bader_charge_e": 0.09, "segregation_energy_eV": -2.56}}, {"form": "in place of Mo, 2.3 Å from the plane", "such_places_per_nm2": 1.88, "r²SCAN": {"site_without_the_guest": {"neighbours": "10 Si at a mean 2.65 Å and 4 Mo at a mean 3.16 Å", "Voronoi_volume_A3": 13.7}, "guest_off_that_site_A": 1.43, "guest_to_neighbours_A": {"Si": [2.28, 2.34, 2.49, 2.65, 2.69], "Mo": [2.51, 2.57, 3.05]}, "guest_Voronoi_volume_A3": 14.9, "largest_move_of_the_host_A": 0.6, "guest_Bader_charge_e": 0.0, "segregation_energy_eV": -2.43}}], "lowest_form": {"segregation_energy_eV": {"r²SCAN": -4.42, "PBEsol": -3.83, "RPBE": -3.91}, "agreement": "The methods agree on the sign. In r²SCAN, PBEsol and RPBE the interface binds the guest. They span 0.59 eV, or 13% of the largest."}, "cohesion": {"method": "The cell is parted between its two materials by 13 Å of vacuum, with a dipole correction, and relaxed. The change in the work of separation is the guest's energy on the faces less that in its lowest form at the interface (Rice and Wang's measure), so a positive one strengthens it and a negative one embrittles it. This is ideal brittle parting, with no plasticity, and it matters only as far as the guest gathers there. r²SCAN relaxed 5 of the potential's forms on the faces. The two materials stay joined at the cell's second interface.", "lab_check": "This sort missed its lab check, of the sign of a guest's effect on adhesion. With the guest in the lowest form that counted on either face, r²SCAN (in some cases r²SCAN+rVV10) had the right sign in 12 of 13 cases where it lowers a measured adhesion, and in 6 of 11 where it raises one (3 of 11 before we found values on oxides' faces unsound, and stopped counting them). With the guest kept on the wire's face those were 9 of 13 and 9 of 11. Most of the measurements are loose, and a bare face can be far more reactive than a real one.", "doubts": ["Some of these results are doubtful; see the notes after them."], "with_the_guest_on_the_face_of_the_wire": {"form": "in place of Mo, 0.2 Å beneath the outermost plane of the face of MoSi2", "r²SCAN": {"site_without_the_guest": {"neighbours": "8 Si at a mean 2.59 Å and 2 Mo at a mean 3.15 Å"}, "guest_to_neighbours_A": {"Si": [2.5, 2.5, 2.67, 2.67, 2.69, 2.7, 2.71, 2.72], "Mo": [2.96, 2.99]}, "largest_move_of_the_host_A": 0.13, "guest_Bader_charge_e": -0.16, "change_in_work_function_eV": 0.12, "segregation_energy_eV": -4.07}, "change_in_work_of_separation_eV_per_guest": {"r²SCAN": 0.35, "PBEsol": -0.02, "RPBE": 0.19}}, "with_the_guest_on_the_face_of_the_other_material": {"form": "0.2 Å beneath the outermost plane of the face of Si3N4, with one Mo site left empty on the other face", "r²SCAN": {"site_without_the_guest": {"neighbours": "8 Si at a mean 2.59 Å and 2 Mo at a mean 3.15 Å"}, "guest_to_neighbours_A": {"N": [1.74, 1.79, 2.05], "Si": [2.38, 2.48]}, "largest_move_of_the_host_A": 0.68, "guest_Bader_charge_e": 2.05, "change_in_work_function_eV": -0.97}}, "notes_on_the_results": {"doubts": ["Relaxed again without the guest, the host of the form on the Si3N4 ends in another form, 0.25 eV below the clean parted cell in r²SCAN. The guest's energies there count from that host. If it takes that form only once the guest has gone, they're too high by as much.", "So its faces are metastable, and the value of a guest that disturbs them is unsure by up to about 0.3 eV.", "The bare Si3N4 is rough and soft. "]}}, "structure": {"about": "The lowest form at the interface, relaxed in r²SCAN, in Å, from the guest outwards. The interface is normal to z.", "cell": [[6.765, 3.918, 0.0], [-6.787, 3.918, 0.0], [-1.081, -1.004, 25.682]], "atoms": "Si 0.00 0.00 0.00; Si -0.47 0.81 2.23; Si -2.03 -1.42 -0.17; Si 2.20 -1.22 -0.22; Si -0.84 -0.84 -2.36; Si 0.17 2.70 0.10; Si 0.28 -2.70 0.41; Si 1.41 0.48 -2.40; Mo -0.82 1.76 -2.19; Si -2.68 1.52 0.68; N 0.12 2.49 2.06; Si 2.91 1.27 0.68; N -2.18 1.06 2.29; N 0.03 -2.59 2.17; Mo 1.40 -2.12 -2.41; N 2.48 1.18 2.35; N 0.00 -0.09 3.62; Si -3.14 0.52 -2.24; Si 0.68 -1.72 3.52; Si 1.39 3.11 -2.24; Mo -4.31 -0.20 -0.09; Si 3.66 -0.83 -2.31; N 2.43 -1.47 3.45; Mo 0.22 -0.12 -4.55; Mo 3.66 1.82 -2.31; Mo 4.72 -0.07 -0.16; Si 3.08 0.16 3.61; Si -3.27 1.06 3.63; Si -2.03 1.18 -4.52; Si 0.20 2.47 -4.49; Si -0.50 0.79 5.04; Si -2.05 -1.45 -4.53; Si 2.50 1.18 -4.57; Si 0.22 -2.75 -4.59; Si 2.48 -1.44 -4.57; Si -4.86 -1.06 2.23; N 0.20 2.42 4.97; N 0.20 -2.54 4.99; N -2.25 0.98 5.05; N -4.33 -0.33 3.71; N 2.68 1.00 5.08; Si 5.66 -0.04 2.16; N 4.83 -0.05 3.67; Mo -4.30 -0.13 -4.53; Si 5.92 0.50 -2.28; N 0.02 -0.09 6.45; Mo 4.75 -0.15 -4.54; Si 0.75 -1.71 6.43; Si -0.94 -0.76 -6.83; Si 1.30 0.54 -6.80; Mo -0.96 1.85 -6.76; N 2.52 -1.52 6.43; Si -4.80 -1.30 5.08; Mo 1.32 -2.06 -6.78; Si 3.23 0.10 6.48; Si -3.22 0.97 6.49; Si -3.22 0.55 -6.77; Si 1.31 3.17 -6.80; Si 3.58 -0.76 -6.83; Si 5.93 -0.06 5.03; N -4.25 -0.47 6.50; Mo 3.56 1.85 -6.77; Si -0.42 0.76 7.91; N 5.00 -0.08 6.50; N -2.18 0.94 7.89; N 0.29 2.38 7.92; N 0.28 -2.58 7.87; N 2.79 0.95 7.92; Si 5.82 0.53 -6.82; Mo 0.14 -0.08 -8.99; N 0.12 -0.13 9.31; Si -4.71 -1.35 7.93; Si -2.14 1.22 -9.00; Si 0.14 2.53 -9.01; Si -2.14 -1.39 -9.07; Si 2.40 1.21 -9.06; Si 0.15 -2.67 -9.07; Si 0.84 -1.75 9.30; Si 2.39 -1.38 -9.15; N 2.60 -1.56 9.36; Si 3.31 0.07 9.33; Si -3.13 0.94 9.35; Si 6.03 -0.11 7.92; Mo -4.38 -0.06 -8.98; Mo 4.66 -0.07 -9.01; N -4.17 -0.49 9.33; N 5.07 -0.12 9.38; Si -0.30 0.72 10.79; N -2.04 0.94 10.72; N 0.36 -2.68 10.70; N 2.83 0.98 10.71; N 0.36 2.35 10.91; Si -1.05 -0.63 -11.19; Mo -1.06 1.93 -11.11; Mo 1.21 -1.94 -11.33; Si -0.69 -4.09 10.84; Si 1.28 3.22 -11.15; Si -4.66 -1.33 10.78; Mo 3.50 1.91 -11.20; Si 1.02 0.75 -11.83; Si 3.57 -0.69 -11.46; N 0.24 -0.25 12.11; Si 0.90 -1.87 12.12; Si -3.30 0.48 -11.86; N 2.65 -1.56 12.20; Si -2.96 0.95 12.20; Si 3.25 0.19 12.20; N -4.10 -0.37 12.08; Si 5.92 0.53 -11.64; N 5.03 -0.05 12.25"}, "notes_on_the_results": {"doubts": ["In its lowest form at the interface the two sides have sheared by 0.4 Å, which one atom couldn't do to a wide interface, so its energy depends on the cell's coverage."]}, "run_times": ["relaxations with the learned potential PET-MAD, which propose the guest's sites, 3 runs (81 to 110 atoms): 64 to 363 s each on 16 vCPUs (AMD EPYC).", "r²SCAN relaxation, 27 runs (81 to 110 atoms): 62 to 494 s each on 8 vCPUs (AMD EPYC, Intel Xeon).", "r²SCAN single point, with a search for lower electronic states, in the DFT code, 15 runs (81 to 110 atoms): 231 to 1,359 s each on 8 vCPUs (AMD EPYC, AMD EPYC 9755).", "PBEsol stresses of the perfect crystal, for its lattice, in the DFT code (3 atoms): 20 s on 16 vCPUs (AMD EPYC).", "PBEsol single point, with a search for lower electronic states, in the DFT code, 10 runs (81 to 110 atoms): 78 to 935 s each on 8 vCPUs (AMD EPYC, AMD EPYC 9755, Intel Xeon).", "RPBE stresses of the perfect crystal, for its lattice, in the DFT code (3 atoms): 19 s on 16 vCPUs (AMD EPYC).", "RPBE single point, with a search for lower electronic states, in the DFT code, 10 runs (81 to 110 atoms): 99 to 981 s each on 8 vCPUs (AMD EPYC, AMD EPYC 9755, Intel Xeon).", "rev-vdW-DF2 stresses of the perfect crystal, for its lattice, in the DFT code (3 atoms): 36 s on 16 vCPUs (Intel Xeon).", "rev-vdW-DF2 single point, with a search for lower electronic states, in the DFT code, 2 runs (81 atoms): 112 to 207 s each on 8 vCPUs (AMD EPYC, Intel Xeon).", "r²SCAN relaxation (432 atoms): 30 s on one H100.", "r²SCAN single point, with a search for lower electronic states, in the DFT code, 2 runs (432 atoms): 45 to 69 s each on one H100.", "PBEsol single point, with a search for lower electronic states, in the DFT code, 2 runs (432 atoms): 21 to 35 s each on one H100.", "RPBE single point, with a search for lower electronic states, in the DFT code, 2 runs (432 atoms): 20 to 32 s each on one H100.", "rev-vdW-DF2 single point, with a search for lower electronic states, in the DFT code, 2 runs (432 atoms): 21 to 34 s each on one H100."]}